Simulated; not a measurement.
{"formula": "Pr3NdZr4O14", "space_group": "R-3m", "property": "relaxed structure and formation energy", "method": {"name": "r²SCAN", "program": "our DFT code", "known_error": "On compounds of trivalent lanthanides with 4f in the core in our tests, it missed measured volumes by 1.5% and five formation enthalpies by 0.1 eV per atom on average. Its competing phases and elements may have used any of our builds. Put on one zero, their energies agreed within 0.13 meV per atom in nine of ten, but about one magnetic run in fifty ended in another state."}, "notes": ["A learned potential took the relaxation's first steps, and DFT finished it. No distortion of lower symmetry was looked for, except any that an order of spins or orbitals brings, so the crystal may be unstable against one.", "The hull is built from a list of measured and predicted phases of these elements, in the same method. Most of those were relaxed by a learned potential and then loosely by DFT, which in a few left the potential's cell as it was.", "A label such as Zr1 counts that element's sites, in the structure's order.", "Our list of phases has no other structure of this formula, so none was compared.", "Pr and Nd are calculated as trivalent, with their 4f electrons held in the core, so those moments and levels are left out. Their PAW files are pslibrary's, regenerated with an added f projector that was set by agreement with VASP.", "Holding 4f in the core leaves false steps in formation energy from one lanthanide to the next. In our tests against measurement, and relative to La₂O₃, the sesquioxides in plain r²SCAN are bound too weakly by 0.4 eV for each Pr, 0.25 for Nd and 0.1 for Sm, and too strongly by up to 0.1 for Tb to Er and 0.2 for Tm. Gd's and Lu's, with 4f in the valence, are 0.15 and 0.2 too weak on that scale. The steps are smaller in alloys. The energy above the hull mostly cancels these steps. A frozen 4f shell overstates the lanthanides' contraction. In our r²SCAN tests against measured cells, insulators' volumes were typically 2% too large with Pr or Nd and 1 to 2% too small with Dy to Tm, against 0.5% too large with Y, La or Lu. Pr's filled 4f level can really lie above the anions' bands, and narrow the gap greatly. Pr₂O₃'s measured optical gap is 3.9 eV (quoted by Boust et al., arXiv:2110.00400), while in our test HSE06 gave 5.3 with Pr's 4f shell frozen.", "The gap in r²SCAN is usually too narrow, unless a real 4f level lies inside it."], "values": {"formation_energy_eV_per_atom": -3.733, "energy_above_hull_meV_per_atom": 0, "band_gap_eV": 4.22, "gap_is_direct": false, "least_direct_gap_eV": 4.24, "density_g_per_cm3": 6.18, "volume_Å3_per_atom": 14.12, "magnetic_order_without_4f_moments": "none", "dimensions_of_bonding": 3, "is_polar": false, "nearest_neighbours_Å": {"Zr–O": 2.1, "Nd–O": 2.31, "Pr–O": 2.33}, "neighbours": {"Pr": "8 O (2 at 2.33, 4 at 2.61 and 2 at 2.62 Å)", "Nd": "8 O (2 at 2.31 and 6 at 2.61 Å, the nearest two 180° apart)", "Zr1 and Zr2": "6 O at 2.10 Å [ZrO₆ octahedron, angles 82 to 98°]", "O1": "1 Nd at 2.31 Å and 3 Pr at 2.33 Å", "O2": "2 Zr at 2.10 Å (130° apart) and 2 Pr at 2.61 Å", "O3": "2 Zr at 2.10 Å (130° apart), 1 Nd at 2.61 Å and 1 Pr at 2.62 Å"}, "shortest_distances_of_other_pairs_Å": {"Pr–Pr": 3.8, "Pr–Zr": 3.8, "Nd–Zr": 3.8, "Zr–Zr": 3.8, "Pr–Nd": 3.8}, "lowest_mixture_of_other_formulas": [{"formula": "Pr2Zr2O7", "space_group": "Fd-3m", "share_of_atoms": 0.75, "formation_energy_eV_per_atom": -3.728, "structure_is_from": "the Materials Project"}, {"formula": "Nd2Zr2O7", "space_group": "Fd-3m", "share_of_atoms": 0.25, "formation_energy_eV_per_atom": -3.748, "structure_is_from": "the Materials Project"}], "energy_above_that_mixture_meV_per_atom": 0}, "structure": {"cell": {"a": 7.601, "c": 18.623}, "sites": [["Pr", "9d", 0.5, 0, 0.5], ["Nd", "3a", 0, 0, 0], ["Zr", "3b", 0, 0, 0.5], ["Zr", "9e", 0.5, 0, 0], ["O", "6c", 0, 0, 0.124], ["O", "18h", 0.1388, 0.8612, 0.4444], ["O", "18h", 0.1391, 0.8609, 0.6942]], "relaxed_in": "r²SCAN", "before_relaxation": {"source": "a guess, made by putting other elements into another crystal's structure, and relaxing or resizing it with learned potentials", "space_group": "R-3m", "cell": {"a": 7.601, "c": 18.636}, "sites": [["Pr", "9d", 0.5, 0, 0.5], ["Nd", "3a", 0, 0, 0], ["Zr", "3b", 0, 0, 0.5], ["Zr", "9e", 0.5, 0, 0], ["O", "6c", 0, 0, 0.124], ["O", "18h", 0.139, 0.861, 0.4445], ["O", "18h", 0.1389, 0.8611, 0.6943]]}}, "notes_on_the_results": {"notes": ["Through its 8 O, Pr shares edges with 4 Pr, 2 Nd and 6 Zr. Through its 8 O, Nd shares edges with 6 Pr and 6 Zr. Through its 6 O, Zr1 shares edges with 6 Pr, and corners with 6 Zr (Zr–O–Zr 130°). Through its 6 O, Zr2 shares edges with 4 Pr and 2 Nd, and corners with 6 Zr (Zr–O–Zr 130°).", "The formation energy is relative to double hcp Pr, double hcp Nd, ω-Zr (lower in r²SCAN than its usual form) and O₂ molecules.", "The relaxed crystal is itself among the listed phases, one built by analogy with a form of La₃NdZr₄O₁₄.", "No moments survive from a start with parallel spins.", "The band gap is indirect, from the zone-boundary point k = (0, 0.5, 1) to Γ. The least direct gap lies at Γ. Here k is in the reciprocal axes of the conventional cell."]}, "run_times": {"relaxation_and_ground_state": ["The learned potential PET-OMat, first guess at the structure, which DFT may not use (22 atoms): 10 s on 4 vCPUs (AMD EPYC).", "Our DFT code, r²SCAN single point, 2 runs (22 atoms): 10 s (3×3×3 k-mesh, spin-polarised) and 16 s (5×5×5 k-mesh) on 4 vCPUs (Intel Xeon).", "Our DFT code, r²SCAN relaxation (22 atoms, 3×3×3 k-mesh, 5 steps): 14 s on 4 vCPUs (Intel Xeon).", "Our DFT code, r²SCAN single point with band energies (22 atoms, 3×3×3 k-mesh, bands at 32 k-points): 8 s on 16 vCPUs (Intel Xeon).", "Our DFT code, r²SCAN single point with band energies (22 atoms, 3×3×3 k-mesh, bands at 8 k-points): 10 s on 4 vCPUs (Intel Xeon).", "Together these used 6.1 vCPU-minutes."]}}